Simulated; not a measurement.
{"formula": "CdCr2O4", "space_group": "Fd-3m", "property": "a first look at the phonon spectrum and its stability", "method": {"name": "harmonic phonons in a learned potential, starting from the crystal as relaxed in r²SCAN+U (U = 1 eV on Cr)", "program": "the learned potential PET-OMat", "settings": {"potential": "PET-OMat"}, "run_in": "PET-OMat", "by_quantity": ["standard entropy: PET-OMat, harmonic, on a structure that the potential relaxed and DFT didn't, at 298 K", "heat capacity: PET-OMat, harmonic, at constant volume, on a structure that the potential relaxed and DFT didn't, at 298 K", "highest phonon at Γ without LO–TO splitting: PET-OMat, harmonic, on a structure that the potential relaxed and DFT didn't"], "in_general": "The potential, and not DFT, relaxes the crystal. Force constants come from moving each atom in a supercell. A potential has no electric fields or spins, so the LO–TO splitting is missing. In PET-MAD, 14 of 217 non-magnetic crystals known at room temperature have imaginary modes, and nine in ten of the stable ones' entropies lie within 8% of measured ones (CRC Handbook; Robie and Hemingway, 1995). The potential gives the forces, and no DFT is run. Our own scripts relax the crystal, and find the force constants and frequencies at the calculated wavevectors. phonopy interpolates, and the scripts sum over its modes."}, "notes": ["Dispersion: every mode's frequency in cm⁻¹ along three lines from Γ, in the reciprocal axes of the conventional cell, up to the wave that doubles the primitive cell. A point with * is interpolated."], "structure": {"origin_choice": 2, "cell": {"a": 8.624}, "sites": [["Cd", "8a", 0.125, 0.125, 0.125], ["Cr", "16d", 0.5, 0.5, 0.5], ["O", "32e", 0.2685, 0.2685, 0.2685]], "relaxed_in": "r²SCAN+U (U = 1 eV on Cr)", "starting_structure": "a measured one from the Crystallography Open Database"}, "values": {"has_no_imaginary_phonon_by_a_learned_potential": true, "lowest_optical_phonon_at_Γ_(negative_if_imaginary)_by_a_learned_potential_in_cm⁻¹": 134, "highest_phonon_at_Γ_without_the_LO_shift_by_a_learned_potential_in_cm⁻¹": 655, "lowest_phonon_among_the_waves_that_double_the_cell_(negative_if_imaginary)_by_a_learned_potential_in_cm⁻¹": 89, "most_imaginary_phonon_(negative_or_0_if_there_is_none)_by_a_learned_potential_in_cm⁻¹": 0, "top_of_the_phonon_spectrum_by_a_learned_potential_in_cm⁻¹": 656, "mean_phonon_frequency_by_a_learned_potential_in_cm⁻¹": 372, "ratio_of_the_lowest_phonon_gap's_upper_edge_to_its_lower_(1_if_there_is_no_gap)_by_a_learned_potential": 1.04, "zero-point_energy_by_a_learned_potential_in_meV_per_atom": 69.1, "vibrational_entropy_at_298_K_by_a_learned_potential_in_J/(K·mol_of_atoms)": 17.3, "harmonic_heat_capacity_at_298_K_by_a_learned_potential_in_J/(K·mol_of_atoms)": 18.8}, "notes_on_the_results": {"notes": ["Harmonic phonons in the learned potential PET-OMat, which learned PBE, from moving each atom in a supercell at least 12 Å across. The potential itself relaxed the crystal, to 12.03 Å³ per atom, and every value here is for that structure, which DFT didn't relax. The potential has no electric fields, so a polar insulator's LO–TO splitting is missing, and the top of its spectrum may be too low. PET-OMat learned the oxides and fluorides of Cr with a Hubbard U. PET-OMat takes no spins as input, and learned mostly from parallel ones.", "Stability: no mode is imaginary at the wavevectors that were calculated, and the interpolation finds none between them, though it can miss a weak instability to a uniform strain.", "At Γ the optical modes are at 134 (×3), 152 (×3), 197 (×3), 303 (×2), 357 (×3), 379 (×3), 417 (×3), 424 (×2), 452, 453 (×3), 463 (×3), 463 (×2), 564 (×3), 571 (×3), 633 and 655 cm⁻¹. The whole spectrum's top is 656 cm⁻¹.", "On the zone's boundary, where a wave doubles the cell, the lowest mode at each point is 89 cm⁻¹ at L and 106 cm⁻¹ at X. The softest has 47% of its kinetic energy on Cd, 33% on Cr and 20% on O, and moves the atoms mostly across the wavevector.", "Branches, with each element's share of their kinetic energy: 6 from 0 to 145 cm⁻¹ (79% Cd, 12% Cr); 36 from 152 to 656 cm⁻¹ (65% O, 31% Cr). The gap between them is 7 cm⁻¹ wide, and the frequency of its upper edge is 1.04 times that of its lower edge.", "The mean frequency is 372 cm⁻¹. By element it is 139 for Cd, 308 for Cr and 462 for O. At 298 K the root-mean-square displacement along one axis is 0.072 Å for Cd, 0.059 Å for Cr and 0.070 Å for O.", "The zero-point energy is 69.1 meV per atom, and the vibrational free energy, with it, is 46 meV per atom at 298 K, −33 at 600 K and −193 at 1000 K. At 298 K the entropy is 17.3 and the heat capacity at constant volume 18.8 J/(K·mol of atoms), which is 75% of 3R. These leave out anharmonicity, thermal expansion and any part of the electrons or spins.", "Along (ζ, 0, 0), ζ = 0: 0 (×3), 134 (×3), 152 (×3), 197 (×3), 303 (×2), 357 (×3), 379 (×3), 417 (×3), 424 (×2), 452, 453 (×3), 463 (×3), 463 (×2), 564 (×3), 571 (×3), 633, 655; ζ = 1/2*: 72 (×2), 111, 117 (×2), 133, 167 (×2), 171, 207 (×2), 217, 286, 298, 320 (×2), 359, 391, 392 (×2), 401, 419, 419 (×2), 427, 427, 448, 452 (×2), 454, 489 (×2), 494, 512, 559 (×2), 567 (×2), 585, 586, 625, 652; ζ = 1: 106 (×2), 107 (×2), 135 (×2), 162 (×2), 248 (×2), 252 (×2), 253 (×2), 269 (×2), 367 (×2), 400 (×2), 409 (×2), 426 (×2), 436 (×2), 437 (×2), 446 (×2), 532 (×2), 533 (×2), 535 (×2), 557 (×2), 604 (×2), 624 (×2).", "Along (ζ, ζ, 0), ζ = 0: as above; ζ = 1/2*: 75, 98, 114, 117, 122, 136, 159, 188, 197, 202, 208, 250, 251, 291, 319, 327, 328, 383, 392, 398, 406, 416, 420, 428, 429, 431, 440, 444, 447, 458, 499, 507, 518, 523, 550, 556, 556, 560, 599, 609, 622, 649; ζ = 1: 106 (×2), 107 (×2), 135 (×2), 162 (×2), 248 (×2), 252 (×2), 253 (×2), 269 (×2), 367 (×2), 400 (×2), 409 (×2), 426 (×2), 436 (×2), 437 (×2), 446 (×2), 532 (×2), 533 (×2), 535 (×2), 557 (×2), 604 (×2), 624 (×2).", "Along (ζ, ζ, ζ), ζ = 0: as above; ζ = 1/4*: 52 (×2), 109, 123 (×2), 126, 159 (×2), 182, 190, 213 (×2), 292 (×2), 331, 343 (×2), 386, 390 (×2), 413, 420, 423 (×2), 426 (×2), 446 (×2), 453 (×2), 485, 485 (×2), 504, 560 (×2), 564 (×2), 582, 594, 627, 656; ζ = 1/2: 89 (×2), 104 (×2), 121, 145, 162 (×2), 183, 239, 244 (×2), 261 (×2), 281, 340 (×2), 395, 397 (×2), 406, 408, 429 (×2), 429 (×2), 441 (×2), 451 (×2), 500 (×2), 506, 536, 554 (×2), 556 (×2), 595, 610, 638, 649."]}, "run_times": {"this_calculation": ["The learned potential PET-OMat, relaxation, and finite-displacement phonons in a supercell (112 atoms, 84 displacements): 35 s on 4 vCPUs (Intel Xeon).", "phonopy, phonon spectrum and thermal properties from given force constants (14 atoms): 2 s on 4 vCPUs (AMD EPYC).", "phonopy, phonon dispersion from given force constants (14 atoms): 2 s on 4 vCPUs (AMD EPYC).", "Together these used 2.6 vCPU-minutes."]}}